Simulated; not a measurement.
{"formula": "MgZnGa", "space_group": "C2/m", "property": "optical response and colour of a metal", "method": {"name": "r²SCAN", "program": "dft", "known_error": "In our tests on 21 metals, its reflectance near 633 nm missed the measured one by 4 percentage points in the median, but by 19 to 28 in copper, TiN and AuAl₂, and in an earlier test by 38 in VN."}, "notes": ["The spectrum is that of independent particles, without local fields or spin–orbit coupling. The free electrons' damping isn't calculated, but taken as 0.1 eV. The transitions between bands are smeared by 0.1 eV, and their lifetimes, which would smooth peaks and dips, are left out.", "A reflectance is a flat surface's at normal incidence, and the colour is that of its mirror reflection in daylight. They and ε are means over polarisations. The film is free-standing and has that mean ε, and the sunlight is AM1.5G. The sphere is far smaller than the wavelength, and a value for a range is a mean over photon energy. The dip is the lowest clear local minimum from 390 to 750 nm, and its place is only rough.", "The lowest plasmon is taken as the first energy at which ε₁ rises through zero with an ε₂ under 2, or under 5 if that zero is sharp. The strongest peak of energy loss can lie far higher. Over 8 eV ε₁ often grazes zero, so the plasmon can be many eV wide, and another zero could have counted. Its energy hasn't been tested against measurement."], "values": {"unscreened_plasma_energy_of_free_electrons_eV": 6.96, "least_unscreened_plasma_energy_over_polarisations_eV": 6.61, "polarisation_of_plasmon_and_onset": "none, as they are those of the mean ε", "lowest_plasmon_eV": 13.05, "interband_onset_eV": null, "reflectance_percent": {"450 nm": 77, "550 nm": 73, "633 nm": 70, "650 nm": 69}, "permittivity_at_633_nm": {"ε1": -5.9, "ε2": 39}, "dip_in_reflectance": {"wavelength_nm": 720, "reflectance_percent": 66}, "interband_ε2": {"0.5 eV": 29, "0.75 eV": 34, "1 eV": 43, "1.25 eV": 36, "1.5 eV": 40, "2 eV": 40, "3 eV": 14, "5 eV": 2.6}, "plasmonic_quality_−ε1/ε2_at_633_nm": 0.15, "colour_CIELAB": {"L*": 88, "a*": -1, "b*": -3, "C*": 4}, "sunlight_absorbed_by_an_opaque_piece_percent": 27, "daylight_through_a_10_nm_film_percent": 8, "width_of_hyperbolic_range_eV": 0.0, "absorption_of_a_small_sphere_in_water_um2_per_um3": {"400 to 700 nm": 7.1, "700 to 1350 nm": 3.4}, "mean_interband_ε2_from_800_to_2500_nm": 37}, "structure": {"cell": {"a": 10.11, "b": 4.242, "c": 6.534, "beta": 131.62}, "sites": [["Mg", "4i", 0.0448, 0, 0.2963], ["Zn", "4i", 0.338, 0, 0.2935], ["Ga", "4i", 0.3369, 0, 0.8798]], "relaxed_in": "r²SCAN", "starting_structure": "a calculated one from the Alexandria database"}, "ground_state": {"method": "r²SCAN", "program": "dft", "energy_above_hull_meV_per_atom": 37, "magnetic_order": "none"}, "notes_on_the_results": {"notes": ["The free electrons' plasma energy is 6.96 eV (7.2 along a, 7.0 along b and 6.6 perpendicular to the ab plane). With the transitions between bands, the lowest plasmon lies at 13.05 eV, where the mean ε₁ rises through zero and ε₂, with the free electrons' part, is 0.29.", "Up to 8 eV, the mean ε₂ of the transitions between bands has local peaks of 45 at 1.0 eV and 42 at 2.1 eV. It is already over 1 at 0.3 eV, the lowest energy that is looked at, so no onset is given. A clear window, in which it stays under 1 just above the plasmon, is looked for only where the plasmon lies under 5 eV.", "At 633 nm, by axis, ε is −23 + 28i at 20° from a, −14 + 46i at 61° from c and 19 + 45i along b. Depending on the polarisation, the reflectance runs from 62 to 75%, a contrast of 13 points.", "The absorption of a small sphere of it in water has no strong, clear peak between 0.5 and 5 eV, but rises to 69 μm² per μm³ by 5 eV. The sphere's plasmon needs ε₁ near −3.5 and a small ε₂.", "From 1.61 eV to 2.12 eV, ε₁ is negative for one polarisation and positive for another, and that is the widest of several such stretches. But to count as hyperbolic it has to be larger in size than ε₂ in both, and no such range is 0.05 eV wide. Within that stretch it comes nearest at 1.88 eV, where ε is −25 + 29i at 16° from c and 17 + 34i along b."]}, "run_times": {"this_property": ["r²SCAN single point with independent-particle optics (6 atoms, 560 k-points, 280-point k-mesh for the optics, 69 bands, k·p interpolation between the k-points): 85 s on 4 vCPUs (AMD EPYC)."]}}